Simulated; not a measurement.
{"formula": "AgAuCl6", "space_group": "C2/m", "property": "Mössbauer parameters", "of": {"nucleus": "197Au"}, "method": {"name": "r²SCAN+rVV10", "program": "dft", "known_error": "Those of linear gold(I) were 11 to 38% too small, and those of square-planar gold(III) up to 1.9 mm/s off, most of all where the measured one is near zero."}, "notes": ["Spin–orbit coupling is left out, which can move the gradients at and beside Au. In our tests it moved some heavy elements' by next to nothing, and Bi's in Bi₂Se₃ by over half.", "The remaining notes are on the crystal's structure and ground state.", "r²SCAN+rVV10 puts Cu's and Ag's filled d levels too high, so such a compound's gap is typically 1 to 2 eV too narrow, and can close."], "caution": "The crystal's structure or ground state is in some doubt; see the notes after the results.", "values": {"sites": {"Au": {"isomer_shift_mm_per_s": null, "quadrupole_splitting_mm_per_s": 0.25, "Vzz_1e21_V_per_m2": 2.23, "asymmetry": 0.55, "Vzz_axis": "at 73° to its shortest bond (to Cl)"}}}, "structure": {"cell": {"a": 7.27, "b": 8.262, "c": 7.346, "beta": 103.59}, "sites": [["Ag", "2a", 0, 0, 0], ["Au", "2c", 0, 0, 0.5], ["Cl", "4i", 0.3511, 0, -0.034], ["Cl", "8j", 0.0529, 0.1952, 0.2957]], "relaxed_in": "r²SCAN+rVV10", "starting_structure": "a calculated one from the Alexandria database"}, "ground_state": {"method": "r²SCAN+rVV10", "program": "dft", "energy_above_hull_meV_per_atom": 54, "magnetic_order": "none"}, "notes_on_the_results": {"notes": ["The parameters are for atoms at rest. Velocities are for the γ ray of 77.3 keV. The splitting has the sign of eQVzz, for the ground level's tabulated quadrupole moment Q of +547 mb (Stone, IAEA, INDC(NDS)-0833, 2021).", "At Au the isomer shift comes out as +0.77 mm/s.", "By Löwdin's projections in the DFT code, Au's d orbitals hold 9.23 electrons, and dxy + dx²−y² − (dxz + dyz)/2 − dz² is −0.45, with z along the axis of Vzz. These counts move charge from anions to cations, so they compare only between sites with like neighbours, and to about 0.03 electron. A positive imbalance makes Vzz more positive, but uneven p orbitals, which aren't counted, often outweigh it.", "The isomer shift is against a source in Pt, from the density at the nucleus by a straight line that is fitted to the measured shifts of 12 sites. It misses those by nearly a fifth of their range, so the shift isn't given as a value.", "The remaining notes are on the crystal's structure and ground state.", "The crystal's relaxation moved far from the starting structure."]}, "run_times": {"this_property": ["r²SCAN+rVV10 single point with electric field gradients (8 atoms, 192 k-points): 11 s on 4 vCPUs (Intel Xeon).", "r²SCAN+rVV10 single point (8 atoms, 192 k-points): 14 s on 4 vCPUs (AMD EPYC).", "Together these used 1.7 vCPU-minutes."]}}